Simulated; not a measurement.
{"formula": "Pb2EuI6", "space_group": "R-3m", "property": "orbital make-up of the electronic states", "method": {"name": "r²SCAN+rVV10, with Löwdin's projections of the states", "program": "our DFT code", "known_error": "In our tests on 61 crystals, our DFT code and VASP agreed within 0.05 eV on a centre and 1 point on a share nine times in ten, but another choice of orbitals often changes a share by 10 to 60% of itself, and typically moves a centre by 0.1 eV, or by 0.3 for an early metal's d and 0.7 for a metal's p."}, "notes": ["Our DFT code projects the states on free atoms' orbitals, made orthogonal by Löwdin's method, and our own script averages over energy, so counts and shares are approximate.", "A shell's centre is the mean energy of the middle 80% of its filled states, over all its element's atoms, and its marks are the means around their 10% and 90% points. Its count includes its share of the bonds, so a formally empty shell has one too.", "Energies are from the valence-band top, and states are counted down to −12 eV, or −17 for Pb 6s, Pb 6p, Eu 5d and I 5p. A shell may have gaps between its marks, so its centre is a mean and needn't be a level. Weight in a distant band can pull a mark far out, and the centre too.", "The shares of the highest filled and the lowest empty state are means over any states that are degenerate with them. Those within 0.3 eV can differ, since a flatter band nearby can outweigh that state.", "The rest of the states lies in shells that aren't named, such as most elements' outer s, or in no orbital, as between the atoms. Most metals' empty p shells aren't projected on, so their neighbours' counts and shares take in part of that weight.", "The d shell of Eu is wide enough to take in part of the neighbours' states, so its weight in the filled states can be too high.", "These states are calculated without spin–orbit coupling, which would split Eu 4f, I 5p and Pb 6p, and could mix or swap the make-up of the band edges.", "The remaining notes are on the crystal's structure and ground state.", "r²SCAN can make the volume of a compound of divalent Eu 5% too small.", "r²SCAN puts europium's filled 4f states too high, so the real gap may be much wider than r²SCAN's.", "With spin–orbit coupling a gap in r²SCAN+rVV10 is usually too narrow, so it needn't be nearer the real one than the gap without.", "r²SCAN+rVV10 can choose the wrong magnetic order, or give one to a crystal that really has none."], "caution": "The crystal's structure or ground state is in some doubt; see the notes after the results.", "structure": {"cell": {"a": 4.59, "c": 63.323}, "sites": [["Pb", "6c", 0, 0, 0.4447], ["Eu", "3a", 0, 0, 0], ["I", "6c", 0, 0, 0.0819], ["I", "6c", 0, 0, 0.1926], ["I", "6c", 0, 0, 0.3042]], "relaxed_in": "r²SCAN+rVV10", "starting_structure": "a calculated one, made by putting other elements into a structure from the Materials Project or the Crystallography Open Database and relaxing it with the learned potential PET-OMat"}, "values": {"filled_shells": {"Pb 6s": {"electrons_per_atom": 2.0, "centre_eV": -9.05, "lower_mark_eV": -10.6, "upper_mark_eV": -3.6}, "Pb 6p": {"electrons_per_atom": 1.6, "centre_eV": null, "lower_mark_eV": null, "upper_mark_eV": -3.6}, "Eu 5d": {"electrons_per_atom": 1.3, "centre_eV": null, "lower_mark_eV": null, "upper_mark_eV": -3.3}, "Eu 4f": {"electrons_per_atom": 7.0, "centre_eV": -0.13, "lower_mark_eV": -0.2, "upper_mark_eV": -0.1}, "I 5p": {"electrons_per_atom": 5.3, "centre_eV": -3.72, "lower_mark_eV": -4.9, "upper_mark_eV": -2.8}}, "shares_within_0.3_eV_of_the_valence_band_top_percent": {"Eu 4f": 99, "I 5p": 1}, "shares_within_0.3_eV_of_the_conduction_band_bottom_percent": {"Pb 6p": 78, "I 5p": 7, "the rest": 14}, "shares_of_the_highest_filled_state_percent": {"Eu 4f": 95, "I 5p": 5}, "shares_of_the_lowest_empty_state_percent": {"Pb 6p": 81, "I 5p": 3, "the rest": 16}, "other_spins_edge_below_the_valence_band_top_eV": 2.27, "other_spins_edge_above_the_conduction_band_bottom_eV": 0.0, "top_and_bottom_have_opposite_spins": false}, "ground_state": {"method": "r²SCAN+rVV10", "program": "our DFT code", "energy_above_hull_meV_per_atom": 4, "magnetic_order": "ferromagnetic", "kind_of_order_is_decided_in_this_method": false}, "notes_on_the_results": {"notes": ["Part of Pb 6p lies far down, among the s bands, which pull its lower mark down to −13.2 eV, and can pull its centre too, which comes out at −5.28 eV, so neither is given as a value.", "Part of Eu 5d lies far down, among the s bands, which pull its lower mark down to −13.9 eV, and can pull its centre too, which comes out at −5.40 eV, so neither is given as a value.", "The remaining notes are on the crystal's structure and ground state.", "The magnetic order is undecided, since the lowest states are too close to rank with confidence."]}, "run_times": {"this_property": ["Our DFT code, r²SCAN+rVV10 single point with density of states (9 atoms, 8×8×8 k-mesh, 14×14×14 k-mesh for the density of states, spin-polarised): 3.2 min on 16 vCPUs (Intel Xeon)."]}}